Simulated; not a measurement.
{"formula": "CsNiPO4·6H2O", "space_group": "F-43m", "property": "piezoelectric response", "method": {"name": "r²SCAN+U (U = 2.4 eV on Ni), from the Berry phases and stresses of strained cells, the Born charges and the vibrations at Γ, at 0 K", "program": "dft", "known_error": "In our tests of r²SCAN on three crystals like wurtzite, d₃₃ was 2 to 20% from the measured one, and a soft crystal's coefficients, or those whose electrons' and atoms' parts largely cancel, can be much further off; none of those tests was on a magnet."}, "notes": ["The remaining notes are on the crystal's structure and ground state.", "In our tests on oxides of divalent Mn or Ni, the gap in r²SCAN with a U was mostly too narrow, by up to 1.8 eV.", "r²SCAN+U can choose the wrong magnetic order, or give one to a crystal that really has none."], "caution": "The crystal's structure or ground state is in some doubt; see the notes after the results.", "values": {"largest_longitudinal_e_C_per_m2": null, "largest_longitudinal_d_pC_per_N": null, "largest_shear_d_pC_per_N": null, "size_of_hydrostatic_d_pC_per_N": null, "largest_longitudinal_g_mV_m_per_N": null, "largest_thickness_coupling_k2_percent": null, "largest_shear_thickness_coupling_k2_percent": null, "largest_clamped_film_e31f_C_per_m2": null, "largest_harvesting_figure_GPa": null, "e_C_per_m2": null, "d_pC_per_N": null}, "structure": {"cell": {"a": 9.995}, "sites": [["Cs", "4a", 0, 0, 0], ["Ni", "4c", 0.25, 0.25, 0.25], ["H", "48h", 0.1917, 0.1917, 0.5103], ["P", "4b", 0.5, 0.5, 0.5], ["O", "16e", 0.5893, 0.5893, 0.5893], ["O", "24g", 0.0446, 0.25, 0.25]], "relaxed_in": "r²SCAN+U (U = 2.4 eV on Ni)", "starting_structure": "a calculated one from the Materials Cloud three-dimensional crystals database, as copied in the data set Massive Atomic Diversity"}, "ground_state": {"method": "r²SCAN+U", "program": "dft", "energy_above_hull_meV_per_atom": 0, "magnetic_order": "ferromagnetic", "kind_of_order_is_decided_in_this_method": false}, "notes_on_the_results": {"notes": ["No reliable coefficients were found. A vibration at Γ is imaginary, at 87i cm⁻¹, so in r²SCAN+U the crystal would distort, unless zero-point motion or heat holds it. The response to a strain is given only at a minimum. That vibration's kinetic energy is 99% O. Moving the atoms along the vibration at 87i cm⁻¹ would lower the space group to I-4, R3 or Cm, or further, depending on how its components are combined.", "The remaining notes are on the crystal's structure and ground state.", "The magnetic order is undecided, since the lowest states are too close to rank with confidence. The spins lie 7.1 Å or more apart and hardly couple, so they would be paramagnetic at all but the lowest temperatures.", "The gap depends on the order: in r²SCAN+U and on the same k-points, another state, with opposed spins and no net moment, has a gap that is 0.05 eV wider."]}, "run_times": {"this_property": ["r²SCAN+U finite-difference Γ-point phonons with their ground state (25 atoms, 4×4×4 k-mesh, spin-polarised): 1.8 min on 16 vCPUs (AMD EPYC).", "r²SCAN+U single point with Berry-phase polarisation, 6 runs (25 atoms, 4×4×4 k-mesh, spin-polarised): 14 to 25 s each on 4 vCPUs (AMD EPYC), summing to 2.1 min.", "r²SCAN+U single point with Berry-phase polarisation, 7 runs (25 atoms, 4×4×4 k-mesh, spin-polarised): 11 to 27 s each on 16 vCPUs, summing to 1.7 min.", "HSE06 single point (25 atoms, 2×2×2 k-mesh, spin-polarised): 12 s on 16 vCPUs (AMD EPYC).", "HSE06 DFPT permittivity and Born charges with their ground state (25 atoms, 2×2×2 k-mesh, further k-points of its own for the field's response, spin-polarised): 69 s on 16 vCPUs (AMD EPYC).", "Together these used 86 vCPU-minutes."]}}